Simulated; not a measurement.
{"molecule": "B(iPr)Cl2", "what": "The cross section and rate for the ionisation of dichloro(isopropyl)borane by electrons, with its polarisability, in the gas", "formula": "C3H7BCl2", "ligands": {"iPr": "isopropyl"}, "about": "Each species is calculated as one molecule in vacuum, in its lowest form found. Molecules are chosen to fill series, and some have never been made.", "series": ["The ions of M(iPr)Cl2, in the gas", "The ions of BCl2X, in the gas", "The ions of B(iPr)X2, in the gas", "The ions of B(iPr)₃₋ₙClₙ, in the gas"], "method": {"structure": "The lowest form found of the neutral, a singlet, from starts that the learned potential OrbMol-v2 proposed. It was relaxed in ωB97X-D3(BJ), in PySCF.", "cross_section": "The binary-encounter-Bethe (BEB) model of Kim and Rudd (Phys. Rev. A 50, 3954), a formula with no fitted constant, on the binding and kinetic energies of Hartree–Fock orbitals from PySCF 2.15.1. Those are in def2-TZVP. The level with the largest share (97%) of the orbital that ωB97X-D3(BJ)'s ion lacks is moved to ωB97M-V's vertical ionisation energy, as is any that lies above that, and the others keep Hartree–Fock's energies, which are often too deep. The rates depend strongly on those levels, so they're rougher than the peak. It's the total over all the ions that a collision gives, but leaves out excitation followed by autoionisation. Orbitals of like energies are listed together. Atoms beyond Ne have that basis uncontracted, and SBKJC core potentials, after Huo and Kim (Chem. Phys. Lett. 319, 576). Ionisation from those cores is left out.", "on_G₀W₀'s_levels": "The same sum, on ωB97X-D3(BJ)'s orbitals in that basis, with their binding energies from PySCF's G₀W₀ (density-fitted, by analytic continuation), and with no level moved. Each estimates a band of the photoelectron spectrum, without spin–orbit coupling, though beyond about 20 eV a real band often breaks up into satellites. Levels that DFT puts deeper than 40 eV only keep DFT's energies, and are marked so. A level's make-up is Löwdin's, in the free atoms' orbitals.", "dipole_and_polarisability": "ωB97M-V without its VV10 term, in PySCF, with all electrons in x2c-TZVPPall and diffuse functions. The polarisability is the electronic part alone, from the dipole in small static fields."}, "checks_against_measurements": ["On 13 measured peak cross sections of main-group molecules (etchants, CO2 and halides of Si, Ga, Ge and Sn), BEB on Hartree–Fock's levels is off by a mean of 1.54 Å² (20.6%), and it misses the limits that were set beforehand (20% in values, 50% in their differences, and 85% of those with the right sign). Its mean signed error is -9.8%, and its largest is 3.71 Å². Its differences between related molecules are 38% off, and 10 of the 11 that are clearly not zero have the right sign. On those 13, BEB on G₀W₀'s levels is off by 22.7%, and misses the limits too. On 7 more (alcohols, oxides of nitrogen and C2H2), which are too few to judge, the two are off by 12.5% and 20.6%, or 16.1% and 19.5% with a rough value for SiMe4.", "The rates, and the cross sections away from the peak, aren't checked.", "On 240 measured photoelectron bands up to 20 eV, of 50 small closed-shell molecules with no metal (matched in order), G₀W₀ is off by a mean of 0.24 eV (1.6%) and at most 1.0 eV, which passes the limit of 3% that was set beforehand. On 58 measured first bands of closed shells, many with heavy atoms, G₀W₀ is off by a mean of 0.15 eV (1.3%) and at most 0.5 eV, which passes the limit of 3% that was set beforehand. Radicals' aren't checked.", "On 16 measured polarisabilities (of hydrides, halides, three metallocenes and OsO4), ωB97M-V is off by a mean of 0.31 Å³ (3.6%), which passes the limit of 6% that was set beforehand, as do its trends. It had no case like this one, so this counts as unchecked."], "vertical_ionisation_energy_eV": {"ωB97M-V": 10.82, "PBE0-D3(BJ)": 10.5, "r²SCAN-D4": 10.24, "B2GP-PLYP-D3(BJ)": 10.77, "CCSD(T)": 10.98}, "Hartree–Fock_orbitals_[binding_eV,kinetic_eV,electrons]": [[11.9, 31.5, 2, "moved to the ionisation energy"], [12.2, 25.7, 2], [12.6, 24.4, 2], [13.1, 28.7, 2], [13.3, 32.9, 2], [13.9, 25.0, 4], [15.0, 26.4, 4], [15.8, 25.9, 2], [16.6, 24.8, 2], [17.2, 24.5, 2], [18.5, 26.8, 2], [22.4, 33.7, 2], [25.5, 34.8, 2], [29.0, 33.4, 2], [29.8, 15.6, 2], [31.2, 16.7, 2], [209.6, 296.8, 2], [305.6, 435.9, 6]], "BEB_cross_section_Å²": {"12 eV": 0.131, "15 eV": 1.33, "20 eV": 4.88, "30 eV": 10.1, "50 eV": 14.5, "70 eV": 15.5, "100 eV": 15.0, "200 eV": 11.8, "500 eV": 6.86, "1000 eV": 4.14}, "its_peak": {"eV": 74, "Å²": 15.5}, "BEB_rate_coefficient_for_Maxwellian_electrons_m³_per_s": {"kT = 2 eV": {"value": 1.9e-16, "with_the_methods'_highest_and_lowest_ionisation_energies": [1.8e-16, 2.2e-16]}, "kT = 3 eV": {"value": 2.1e-15, "with_the_methods'_highest_and_lowest_ionisation_energies": [2e-15, 2.2e-15]}, "kT = 5 eV": {"value": 1.7e-14, "with_the_methods'_highest_and_lowest_ionisation_energies": [1.6e-14, 1.7e-14]}, "kT = 10 eV": {"value": 9.8e-14, "with_the_methods'_highest_and_lowest_ionisation_energies": [9.8e-14, 1e-13]}}, "on_G₀W₀'s_levels": {"G₀W₀_levels_[binding_eV,kinetic_eV,electrons,make-up]": [[11.2, 32.2, 2, "43% Cl 3p, 37% C 2p"], [11.6, 26.0, 2, "97% Cl 3p"], [12.0, 25.2, 2, "88% Cl 3p"], [12.4, 29.0, 2, "42% C 2p, 34% H 1s"], [12.5, 33.6, 2, "70% C 2p, 20% H 1s"], [13.2, 25.6, 4, "52% Cl 3p, 22% C 2p"], [14.1, 26.5, 2, "53% C 2p, 33% H 1s"], [14.2, 26.7, 2, "41% Cl 3p, 32% C 2p"], [14.9, 26.0, 2, "42% C 2p, 30% Cl 3p"], [15.5, 25.2, 2, "50% C 2p"], [16.0, 24.8, 2, "45% C 2p, 24% Cl 3p"], [17.1, 27.2, 2, "36% Cl 3p, 28% C 2p"], [20.0, 34.3, 2, "31% C 2s, 27% H 1s"], [22.6, 35.7, 2, "48% C 2s, 33% H 1s"], [25.1, 34.3, 2, "57% C 2s"], [25.3, 15.7, 2, "78% Cl 3s, 20% B 2p"], [26.4, 16.8, 2, "68% Cl 3s"], [188.9, 296.4, 2, "99% B 1s", "DFT's"], [279.6, 435.5, 6, "99% C 1s", "DFT's"]], "BEB_cross_section_Å²": {"12 eV": 0.123, "15 eV": 1.83, "20 eV": 5.91, "30 eV": 11.7, "50 eV": 16.4, "70 eV": 17.2, "100 eV": 16.6, "200 eV": 12.9, "500 eV": 7.43, "1000 eV": 4.47}, "its_peak": {"eV": 71, "Å²": 17.2}, "BEB_rate_coefficient_for_Maxwellian_electrons_m³_per_s": {"kT = 2 eV": 2.5e-16, "kT = 3 eV": 2.6e-15, "kT = 5 eV": 2e-14, "kT = 10 eV": 1.1e-13}, "agreement": "Its first level, at 11.15 eV, is 3% above ωB97M-V's vertical ionisation energy. Its peak is 11% above that on Hartree–Fock's levels, and its rate at kT = 3 eV is 26% above theirs."}, "in_ωB97M-V": {"dipole_moment_D": 1.47, "mean_polarisability_Å³": 11.8}, "atoms_in_ωB97X-D3(BJ)_Å": "B 0.000 0.000 0.000; C -0.167 -1.190 2.194; C -0.779 -1.117 0.777; C -0.768 -2.490 0.096; H 0.888 -1.507 2.152; H -0.212 -0.220 2.711; H -0.713 -1.927 2.806; H -1.822 -0.771 0.884; H 0.259 -2.879 0.007; H -1.196 -2.448 -0.917; H -1.354 -3.217 0.682; Cl -0.407 1.692 0.218; Cl 1.355 -0.369 -1.047", "run_times": ["ωB97X-D3(BJ) relaxations of a neutral species, with its vibrations, and its single points in four functionals and with spin–orbit coupling, and its ions at that structure, its Hartree–Fock orbitals and its dipole in small fields, in PySCF (13 atoms): 318 s on 8 vCPUs (AMD EPYC).", "ωB97X-D3(BJ) single points of a neutral and its cation, with the neutral's Hartree–Fock orbitals and G0W0 levels, in PySCF (13 atoms): 69 s on 4 vCPUs (Intel Xeon)."]}